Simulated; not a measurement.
{"formula": "Sc8Ni2Ag", "space_group": "C2/m", "property": "magnetic moments under pressure", "method": {"name": "r²SCAN, from cells of slightly less and more volume with the shape and atoms relaxed, at 0 K", "program": "dft", "known_error": "In our tests of r²SCAN on three strongly magnetic metals, the net moment's fall with pressure was within 12% of the measured one in two of them, but three times too small in YFe₂, and in 29 crystals whose d ln m/d ln V was 1 or more, another meta-GGA found no magnetic order in half, and typically differed by a factor of two in the rest."}, "notes": ["The remaining notes are on the crystal's structure and ground state.", "r²SCAN can give a metal moments that are too large, or that the real one lacks, and can choose the wrong order."], "structure": {"cell": {"a": 16.362, "b": 3.323, "c": 8.684, "beta": 101.3}, "sites": [["Sc", "4i", 0.1597, 0, 0.5083], ["Sc", "4i", 0.1776, 0, 0.8842], ["Sc", "4i", 0.366, 0, 0.821], ["Sc", "4i", 0.4719, 0, 0.3134], ["Ni", "4i", 0.2563, 0, 0.276], ["Ag", "2a", 0, 0, 0]], "relaxed_in": "r²SCAN", "starting_structure": "a calculated one from the Alexandria database"}, "values": {"log_moment_slope_with_log_volume": 0.81, "hydrostatic_bulk_modulus_GPa": 67.8}, "ground_state": {"method": "r²SCAN", "program": "dft", "energy_above_hull_meV_per_atom": 83, "magnetic_order": "antiferromagnetic"}, "notes_on_the_results": {"notes": ["With 2% less and more volume (steps of 0.02 in ln V), and the shape and atoms relaxed, in the same magnetic order, the pressure changes by +1.41 and −1.31 GPa, which is a bulk modulus of 67.8 GPa. Each 1% of volume changes a by 0.31%, b by 0.28% and c by 0.42%, and the angles too.", "The integral of the spin density's size, which is 0.33 μB per atom, changes by −1.57% when squeezed and by +1.67% when stretched, so d ln m/d ln V is 0.81."]}, "run_times": {"this_property": ["r²SCAN relaxation in a fixed cell, 9 runs (22 atoms, 225 k-points, spin-polarised): from 3.3 min (3 steps) to 8.4 min (4 steps) on 16 vCPUs, summing to 50 min."]}}